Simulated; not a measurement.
{"formula": "CaCdSn", "space_group": "P-62m", "property": "orbital make-up of the electronic states", "method": {"name": "r²SCAN, with Löwdin's projections of the states", "program": "our DFT code", "known_error": "In our tests on 61 crystals, our DFT code and VASP agreed within 0.05 eV on a centre and 1 point on a share nine times in ten, but another choice of orbitals often changes a share by 10 to 60% of itself, and typically moves a centre by 0.1 eV, or by 0.3 for an early metal's d and 0.7 for a metal's p."}, "notes": ["Our DFT code projects the states on free atoms' orbitals, made orthogonal by Löwdin's method, and our own script averages over energy, so counts and shares are approximate.", "A shell's centre is the mean energy of the middle 80% of its filled states, over all its element's atoms, and its marks are the means around their 10% and 90% points. Its count includes its share of the bonds, so a formally empty shell has one too.", "In our tests against measurement (in arXiv:1505.05245 and arXiv:2007.11150), r²SCAN put the d states of Zn and Cd 1.6 to 3.2 eV too high.", "Energies are from the Fermi level, and states are counted down to −17 eV. A shell may have gaps between its marks, so its centre is a mean and needn't be a level. Weight in a distant band can pull a mark far out, and the centre too.", "Densities of states are of both spins, and are converged to about 5%, except beside narrow peaks and in dips. Those at the Fermi level are averaged over about 0.1 eV, so beside a steep edge they take in its tail.", "The empty d shell of Ca is projected on for the shares, and not for the counts.", "The d shell of Ca is wide enough to take in part of the neighbours' states, so its weight at the Fermi level can be too high.", "These states are calculated without spin–orbit coupling, which would split Sn 5p.", "The remaining notes are on the crystal's structure and ground state.", "A real form can lie above another if it is made at high pressure or temperature. DFT can also misrank two forms, as r²SCAN puts rutile above anatase, and hcp Co above bcc."], "caution": "Some of these results are doubtful; see the notes after them.", "values": {"filled_shells": {"Cd 4d": {"electrons_per_atom": 10.0, "centre_eV": -9.6, "lower_mark_eV": -9.9, "upper_mark_eV": -9.4}, "Sn 5s": {"electrons_per_atom": 1.7, "centre_eV": -7.61, "lower_mark_eV": -9.8, "upper_mark_eV": -4.0}, "Sn 5p": {"electrons_per_atom": 4.2, "centre_eV": -2.29, "lower_mark_eV": -4.9, "upper_mark_eV": -0.9}}, "states_at_the_fermi_level_per_eV_per_atom": 0.11, "mean_states_per_eV_per_atom_in_ranges_from_the_fermi_level": {"−1.5 to 0 eV": 0.36, "−0.3 to 0 eV": 0.055, "0 to 0.3 eV": 0.16, "0 to 1.5 eV": 0.43}, "shares_at_the_fermi_level_percent": {"Sn 5p": 32, "Ca 3d": 16, "Sn 5s": 6, "Cd 4d": 1, "the rest": 44}, "states_at_the_fermi_level_per_eV_per_atom_of_its_element": {"Ca 3d": 0.053, "Cd 4d": 0.003, "Sn 5s": 0.02, "Sn 5p": 0.1}}, "structure": {"cell": {"a": 7.664, "c": 4.686}, "sites": [["Ca", "3f", 0.4251, 0, 0], ["Cd", "3g", 0.7478, 0, 0.5], ["Sn", "1a", 0, 0, 0], ["Sn", "2d", "1/3", "2/3", 0.5]], "relaxed_in": "r²SCAN", "starting_structure": "a calculated one from the Materials Project"}, "ground_state": {"method": "r²SCAN", "program": "our DFT code", "energy_above_hull_meV_per_atom": 14, "magnetic_order": "none"}, "notes_on_the_results": {"notes": ["Within 1.5 eV of the Fermi level the density of states, per eV and atom and averaged over about 0.1 eV, is highest (0.80) at the lower end of that range. Within 1.5 eV of the Fermi level it is lowest (0.051) at −0.15 eV.", "The rest of the states lies in shells that aren't named, such as most elements' outer s, or in no orbital, as between the atoms. At the Fermi level it is so large that the named shells are a poor description. Most metals' empty p shells aren't projected on, so their neighbours' counts and shares take in part of that weight.", "The remaining notes are on the crystal's structure and ground state.", "The crystal lies 14 meV per atom above another structure of this formula, one built by analogy with a form of CaHgSn, in space group P6_3mc."]}, "run_times": {"this_property": ["Our DFT code, r²SCAN single point with density of states, 2 runs (9 atoms, 288 k-points, 1,400-point k-mesh for the density of states): 26 to 29 s each on 16 vCPUs (AMD EPYC).", "Of these, the runs added for the analysis of the shells (methods run: r²SCAN) used 7.7 vCPU-minutes.", "Of these, the runs added for the analysis of the Fermi level (methods run: r²SCAN) used 6.9 vCPU-minutes.", "A calculation may also rest on runs that weren't added for it."]}}